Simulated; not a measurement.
{"formula": "KAg2PuCl6", "space_group": "R-3", "property": "Bader charges", "method": {"name": "r²SCAN+U (U = 1 eV on Pu), with Bader's analysis of the density", "program": "our DFT code", "known_error": "In our tests on over 100 crystals, our DFT code's and VASP's mean charges of an element differed by 0.01 e in the median, and by about 0.3 e at most, in perchlorates, where our DFT code's match a calculation with all the electrons."}, "notes": ["A Bader charge is not an oxidation state: in a salt it's usually smaller, and in an alloy it also counts how the atoms share the space.", "Our own script averages the atoms' charges, and gives any maximum of the density on a bond between two like atoms of a non-metal or metalloid to those atoms.", "The values leave out spin–orbit coupling.", "The remaining notes are on the crystal's structure and ground state.", "With spin–orbit coupling a gap in r²SCAN+U is usually too narrow, so it needn't be nearer the real one than the gap without.", "r²SCAN+U can choose the wrong magnetic order, or give one to a crystal that really has none.", "With a U, an order of the f orbitals can distort a crystal far more than it really does."], "caution": "The crystal's structure or ground state is in some doubt; see the notes after the results.", "values": {"mean_charges_e": {"K": 0.87, "Ag": 0.62, "Pu": 2.06, "Cl": -0.7}, "mean_basin_volumes_Å3": {"K": 21.2, "Ag": 20.4, "Pu": 20.6, "Cl": 32.8}}, "structure": {"cell": {"a": 7.174, "c": 19.672}, "sites": [["K", "3a", 0, 0, 0], ["Ag", "6c", 0, 0, 0.3156], ["Pu", "3b", 0, 0, 0.5], ["Cl", "18f", 0.0207, 0.3806, 0.0806]], "relaxed_in": "r²SCAN+U (U = 1 eV on Pu)", "starting_structure": "a calculated one from the Alexandria database"}, "ground_state": {"method": "r²SCAN+U", "program": "our DFT code", "energy_above_hull_meV_per_atom": 45, "magnetic_order": "ferromagnetic", "kind_of_order_is_decided_in_this_method": false}, "notes_on_the_results": {"notes": ["The basins leave out 4% of the cell, where the density is under 0.001 electrons per bohr³.", "The remaining notes are on the crystal's structure and ground state.", "The crystal's relaxation moved far from the starting structure.", "The crystal's relaxation began in space group R3 with 10 atoms in the primitive cell, and ended within 0.03 Å of the higher symmetry of space group R-3.", "The ground state's moments on plutonium are the spins alone, without the orbital moments that spin–orbit coupling brings. The real moments on plutonium, and their order, may be quite different, or they may vanish.", "The magnetic order is undecided, since the lowest states are too close to rank with confidence. The spins lie 7.2 Å or more apart and hardly couple, so they would be paramagnetic at all but the lowest temperatures.", "An order of the f orbitals strains the crystal by up to 0.4% and shifts atoms by up to 0.01 Å, which is averaged out in the structure that is given."]}, "run_times": {"this_property": ["Our DFT code, r²SCAN+U single point with Bader charges (10 atoms, 144 k-points, spin-polarised): 2.6 min on 16 vCPUs (Intel Xeon)."]}}